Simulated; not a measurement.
{"formula": "Sr6Ge5N2", "space_group": "Pmmn", "property": "surface energy and work function", "of": {"face": "(0 1 0)", "termination": "Ge, with Sr at 0.19 Å, Sr at 0.99 Å, Ge at 1.15 Å and N at 2.00 Å beneath it as cut"}, "method": {"name": "r²SCAN on a slab", "program": "dft", "known_error": "In our r²SCAN tests, work functions were 0.2 eV too low on average and up to 0.7 (37 faces of 16 crystals), and five elements' mean surface energies within 21% of measurement; compounds' are untested."}, "notes": ["The surface stress is rough: in our test on one face of a metal, it went from 0.8 to 1.9 N/m with the mesh and the thickness.", "The cut breaks 21.8 Sr–Ge (3.26 to 3.50 Å) bonds per nm², for the two new faces together.", "The slab is bare and stoichiometric. A learned potential (PET-OMat) chose its cut and starting positions, from which r²SCAN relaxed it. A reconstruction may have been missed, and no other thickness was tried."], "values": {"surface_energy_J_per_m2": 0.85, "work_function_eV": 3.11, "tensile_surface_stress_averaged_over_directions_N_per_m": 0.2, "outer_atoms_move_out_from_slab_middle_A": {"Ge": -0.27}}, "structure": {"origin_choice": 2, "cell": {"a": 4.024, "b": 17.988, "c": 9.112}, "sites": [["Sr", "2a", 0.25, 0.25, 0.241], ["Sr", "2b", 0.25, 0.75, 0.1626], ["Sr", "4e", 0.25, 0.0661, 0.8859], ["Sr", "4e", 0.25, 0.6104, 0.4635], ["Ge", "2a", 0.25, 0.25, 0.5804], ["Ge", "4e", 0.25, 0.0554, 0.2627], ["Ge", "4e", 0.25, 0.6194, 0.8542], ["N", "4e", 0.25, 0.1669, 0.7071]], "relaxed_in": "r²SCAN", "starting_structure": "a calculated one from the Materials Project", "slab": {"atoms": 26, "thickness_A": 18.0, "surface_cell": {"a": 4.02, "b": 9.11, "gamma": 90.0}}}, "ground_state": {"method": "r²SCAN", "program": "dft", "energy_above_hull_meV_per_atom": 0, "magnetic_order": "none"}, "run_times": {"this_property": ["The learned potential PET-OMat, first guess at the structure, which DFT may not use (26 atoms): 12 s on 4 vCPUs (AMD EPYC).", "The learned potential PET-OMat, screening and relaxations of candidate slabs, 3 runs (at most 112 atoms): from 37 s (1 face) to 7.3 min (13 faces) on 16 vCPUs (AMD EPYC), summing to 9.0 min.", "r²SCAN relaxation in a fixed cell, 3 runs (52 atoms, cell with vacuum): from 37 s (27 k-points, 5 steps) to 2.0 min (18 k-points, 5 steps) on 16 vCPUs, summing to 4.0 min.", "r²SCAN relaxation in a fixed cell (26 atoms, 36 k-points, cell with vacuum, 5 steps): 85 s on 4 vCPUs (AMD EPYC 9R45).", "r²SCAN single point, 2 runs (52 atoms, 56 k-points, cell with vacuum): 2.9 to 9.5 min each on 4 vCPUs.", "r²SCAN single point, 5 runs: from 25 s (26 atoms, 84 k-points, cell with vacuum) to 3.6 min (52 atoms, 42 k-points, cell with vacuum) on 16 vCPUs, summing to 7.8 min.", "Together these used 6.5 vCPU-hours.", "These runs were for 4 cuts of its faces together."]}}